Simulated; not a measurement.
{"step": "SiH3N(CH3)2* → N(CH3)2* + SiH3*", "covered_by": "Si*, 25 in the cell, or 15.8 a nm²", "face": "PtSi(011)", "about": "Part of a network of reactions for the thermal atomic layer deposition of PtSi on itself. The slab was cut from the crystal at rev-vdW-DF2's lattice (a = 5.657, b = 3.626, c = 5.967 Å), and is 8.2 Å thick, with its lowest 50% of atoms held and Si outermost. In rev-vdW-DF2 it had the lowest surface energy of 37 endings of 9 low-index faces that aren't polar, each in its smallest cell, at chemical potentials midway between those of the film's equilibria with its two neighbouring solids. In rev-vdW-DF2's tests of this slab with Cl, CO and an adatom, a finer k-mesh than the energies' moved an energy of adsorption by up to 0.02 eV (1.4%), and more held layers by 0.11 eV (9.7%), where the percentages are of those energies' mean size.", "method": "Plane-wave PAW DFT in our DFT code. rev-vdW-DF2 made the structures and vibrations, from starts that learned potentials proposed, and r²SCAN+rVV10, optB88-vdW and RPBE are single points on those structures. optB88-vdW is close kin to rev-vdW-DF2, so their agreement shows little. RPBE has no dispersion, so it binds large fragments too weakly, to the slab and to each other. A star marks what is adsorbed. Energies are electronic, with no zero-point energy unless they say so. PET-MAD ran with D3 dispersion. The slab is Pt48Si48, with its lowest 48 atoms held, in a cell of 1.58 nm² by 27.5 Å, with a dipole correction. Its k-mesh is 2×2 shifted for structures and 2×2 shifted for energies, which are extrapolated from a Gaussian smearing of 0.2 eV. Each energy had a search for lower electronic states. rev-vdW-DF2's also tested for a magnet, and the other methods have spin only where it found one. In a bond or a structure the slab's atoms are marked (s) and the layer's (l), and z is from the slab's highest atom under the layer alone. Atoms count as bonded within 1.22 times the sum of their covalent radii plus 0.1 Å, and hollows of different stacking aren't told apart. Wavenumbers are with the slab held still, so by the reduced mass the stretch of a bond to one of its atoms is too low, by up to about half where that atom is much the lighter. The layer is held still too, so the stretch of a heavy atom's bond to one of its light atoms can be several times too low. The layer serves as the surface. Its atoms stay near their places in the lowest arrangement found in which all touch the slab, and none of the slab's moves by over about 1.8 Å. Each energy is taken against that layer alone. Whatever the equation names is added to the whole layer. Whether such a layer would form, or last at a process's temperature, isn't tested here. Each reactant and product is at its lowest found, in a cell of its own with the whole layer. But SiH3N(CH3)2* was sought by landing the free molecule, so a lower form may lie behind a barrier. A path may pass through such a form, and the values still count from the given one.", "the_layer_alone_in_rev-vdW-DF2": {"copies_by_their_bonds": {"Si to 1 Pt and 1 Si": 13, "Si to 1 Si": 7, "Si to 1 Pt and 2 Si": 2, "Si to 2 Pt and 1 Si": 2, "no bond to the slab": 1}, "contacts_of_bonding_length_between_copies": {"Si–Si": 39}, "it_rebuilds_the_face": "It moves atoms of the slab by up to about 0.8 Å."}, "search": "The learned potential PET-MAD began 18 scans and 40 guesses with the bonds half made, and refined the lowest. DFT tried 1 of its lowest paths, and a lower one may exist. Moves between sites are taken to be faster than the step.", "known_errors": ["Against 15 barriers of small molecules on Ru, Rh, Ir and NiAl, derived from measurements (three are those of functionals that match molecular beams, one of them RPBE), the mean absolute error was 0.41 eV (46% of the mean size) in rev-vdW-DF2, 0.50 (55%) in r²SCAN+rVV10, 0.35 (39%) in optB88-vdW and 0.16 (18%) in RPBE. On average rev-vdW-DF2 put the 7 from the gas 0.56 eV (77%) too low, the 5 splittings on the surface 0.29 eV (31%) too low and the 3 recombinations 0.28 eV (22%) too high. In rev-vdW-DF2, 29 differences between them of over 0.2 eV (0.87 on average) were 58% off, and 86% had the right sign. So rev-vdW-DF2 missed our pass mark (0.2 eV and 25%, with differences under 50% off and 85% right in sign). RPBE met it. Trends between faces are barely tested. No measured case had a halogen, a precursor or a large ligand, or was on Mo or a silicide.", "That check is of clean faces. Among spectators only two values were checked, water's binding among O on Ru and CO's barrier to burning among O on Rh (with 0.44 of a layer, against the measured 0.5), and the mean absolute error was 0.18 eV (20% of the mean size) in rev-vdW-DF2, 0.33 (37%) in r²SCAN+rVV10, 0.18 (21%) in optB88-vdW and 0.27 (30%) in RPBE. These are too few for a pass.", "A lower arrangement may exist. A fragment that is no step's reactant has seldom had such a start.", "Of 161 random states and tops on covered faces, a search twice as long from another seed found one lower by over 0.1 eV for 29 (18%), by 1.12 eV at most, and only a higher one for 25. It found one for 1 of the 2 that had none.", "In 14 random cases with no spin in the narrower cells, VASP's r²SCAN+rVV10 gave the saddles' heights over their two ends within 0.008 eV of this program's on average (1.0% of their mean size), and 0.04 eV at worst."], "outcome": "The top is a saddle that was converged on DFT's forces, with a negative curvature along its mode. DFT relaxations from its two sides gave the structures before and after it. Those could stop at 0.05 eV/Å, so either may be a shelf and no true minimum. It's the highest point of a path of several stages, not all of which DFT followed. The reactants are still whole on both sides of this saddle, so it only changes how they're bound. ", "top_above_the_reactants_eV": {"covered": {"rev-vdW-DF2": 0.26, "r²SCAN+rVV10": 0.24, "optB88-vdW": 0.29, "RPBE": 0.31, "range": "0.07 eV, 25% of their mean size (0.05 eV without RPBE)"}, "clean": {"rev-vdW-DF2": 0.46, "r²SCAN+rVV10": 0.49, "optB88-vdW": 0.52, "RPBE": 0.53}}, "top_above_the_free_molecule_eV": {"covered": {"rev-vdW-DF2": -0.77, "r²SCAN+rVV10": -0.92, "optB88-vdW": -0.91, "RPBE": 0.4, "range": "1.32 eV, 176% of their mean size (0.15 eV without RPBE)", "signs": "differ, but only by RPBE's"}, "clean": {"rev-vdW-DF2": -0.93, "r²SCAN+rVV10": -1.14, "optB88-vdW": -0.91, "RPBE": 0.22}}, "rise_of_the_top_from_the_clean_face_eV": {"rev-vdW-DF2": 0.16, "r²SCAN+rVV10": 0.21, "optB88-vdW": 0.0, "RPBE": 0.18, "range": "0.21 eV, 153% of their mean size (0.21 eV without RPBE)", "signs": "too near zero to tell"}, "rates": {"about": "By transition-state theory, at kT/h over the highest in free energy of the top and the two sides, with no tunnelling, diffusion or count of equivalent paths. Where two fragments meet, a constant is per site, and is to be multiplied by both coverages. The adsorbate's atoms vibrate harmonically on a rigid slab, with imaginary modes and those under 50 cm⁻¹ raised to that, which understates the entropy of what is loosely bound. They leave out the layer's own vibrations and the entropy of its arrangements. The products apart have no energy here, so no rise to them is counted.", "°C": [200, 300, 400], "forward": {"rev-vdW-DF2_zero_point_change_to_the_top_eV": -0.02, "rev-vdW-DF2_prefactor_over_the_top_at_300_°C_per_s": "1.1e+12", "log10_rate_constant_per_s": {"rev-vdW-DF2": [9.5, 9.9, 10.2], "r²SCAN+rVV10": [9.7, 10.1, 10.4], "optB88-vdW": [9.1, 9.6, 10.0], "RPBE": [8.9, 9.5, 9.9], "range": [0.8, 0.6, 0.5], "range_without_RPBE": [0.6, 0.5, 0.4]}}, "from_the_gas": {"about": "Of an ideal gas that is trapped at every collision, and then either leaves or takes this step, on 15 sites a nm².", "collisions_per_site_and_s_at_10_Pa": [9300.0, 8500.0, 7800.0], "log10_chance_per_collision": {"rev-vdW-DF2": [0.0, -0.2, -0.7], "r²SCAN+rVV10": [0.0, 0.0, -0.1], "optB88-vdW": [0.0, 0.0, -0.1], "RPBE": [-11.0, -10.0, -9.4], "range": [11.0, 10.0, 9.3], "range_without_RPBE": [0.0, 0.2, 0.6]}}}, "in_rev-vdW-DF2": {"apart": {"SiH3N(CH3)2*": "N to 1 Si", "SiH3*": "Si to 1 Si"}, "along_the_path": {"before": {"eV_against_the_top_on_the_structures_mesh": -0.18, "parting_N5–Si10_Å": 1.84, "bonded": "N to 1 Si"}, "top": {"eV_against_the_top_on_the_structures_mesh": 0.0, "parting_N5–Si10_Å": 1.91, "bonded": "N to 1 Si; Si to 1 Si"}, "after": {"eV_against_the_top_on_the_structures_mesh": -0.04, "parting_N5–Si10_Å": 2.04, "bonded": "N to 1 Si; Si to 1 Si"}}, "at_the_top": {"bonds_to_the_slab_Å": {"N5–Si(l)": [1.95], "Si10–Si(l)": [2.89]}, "own_bonds_Å": {"C1–N5": 1.49, "N5–C6": 1.49, "N5–Si10": 1.91, "Si10–H11": 1.49, "Si10–H12": 1.5, "Si10–H13": 1.49}, "bader_charge_e": -0.18, "bader_charges_e": {"C1": 0.28, "N5": -1.5, "C6": 0.27, "Si10": 2.54}, "work_function_eV": {"the_layer_alone": 4.58, "with_it": 3.87}, "wavenumbers_cm-1": "75i 80 102 131 197 205 232 247 254 298 391 434 510 635 728 809 844 891 961 1007 1080 1106 1149 1204 1383 1409 1424 1434 1442 1451 2059 2126 2130 2930 2933 3000 3001 3027 3031", "structure_Å": "C1 0.00 0.00 5.15; H2 0.89 0.50 4.75; H3 0.14 -0.19 6.23; H4 -0.87 0.65 5.01; N5 -0.21 -1.29 4.45; C6 -1.38 -2.00 5.04; H7 -1.50 -2.98 4.56; H8 -1.20 -2.15 6.12; H9 -2.29 -1.41 4.90; Si10 1.35 -2.39 4.41; H11 0.62 -3.55 3.83; H12 1.70 -2.73 5.83; H13 2.22 -1.24 4.03; Si(l) -0.48 -1.00 2.54; Si(l) 2.98 -3.26 2.19"}}, "notes": ["SiH3N(CH3)2* is taken as it lands from the gas, with no full bond from its Si to the slab. A form with one may be much lower, and may be the one in which it lands on another face."], "doubts": ["Some of these results are doubtful; see the notes after them."], "notes_on_the_results": {"doubts": ["SiH3N(CH3)2* moves distant atoms of the slab or the layer by up to 0.65 Å, so its energy may include a change of the face itself.", "SiH3* moves distant atoms of the slab or the layer by up to 0.88 Å, so its energy may include a change of the face itself.", "The top moves distant atoms of the slab or the layer by up to 0.67 Å, so its energy may include a change of the face itself."]}, "run_times": ["a search for a fragment's layers with the learned potential PET-MAD (124 atoms): 2,722 s on 16 vCPUs (AMD EPYC).", "anneals by molecular dynamics, and relaxations with a learned potential, and not DFT (121 atoms): 119 s on one shared H100.", "relaxations with a learned potential, and not DFT (121 atoms): 1 s on one shared H100.", "rev-vdW-DF2 relaxation of a slab in our DFT code, 5 runs (121 atoms): 138 to 588 s each on 16 vCPUs (AMD EPYC, Intel Xeon).", "rev-vdW-DF2 single point on a slab in our DFT code, with a search for lower electronic states, 4 runs (121 to 134 atoms): 43 to 511 s each on 16 vCPUs (AMD EPYC, Intel Xeon).", "a search for a fragment's poses with the learned potential PET-MAD (134 atoms): 968 s on 16 vCPUs (Intel Xeon).", "a search for a step's saddles with the learned potential PET-MAD (134 atoms): 2,021 s on 16 vCPUs (AMD EPYC).", "rev-vdW-DF2 search for a saddle and its ends in our DFT code, with the learned potential PET-MAD choosing the steps (134 atoms): 5,253 s on 16 vCPUs (Intel Xeon).", "r²SCAN+rVV10 single point on a slab in our DFT code, with a search for lower electronic states, 2 runs (121 to 134 atoms): 398 to 425 s each on 16 vCPUs (Intel Xeon).", "optB88-vdW single point on a slab in our DFT code, with a search for lower electronic states, 2 runs (121 to 134 atoms): 41 to 203 s each on 16 vCPUs (AMD EPYC, Intel Xeon).", "RPBE single point on a slab in our DFT code, with a search for lower electronic states, 2 runs (121 to 134 atoms): 62 to 185 s each on 16 vCPUs (Intel Xeon).", "rev-vdW-DF2 force constants of an adsorbate by finite differences in our DFT code, 3 runs (134 atoms): 661 to 2,091 s each on 16 vCPUs (Intel Xeon)."]}